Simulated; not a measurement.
{"property": "formation energy and charge levels of a defect in a 2D semiconductor or insulator", "host": "monolayer PdSe₂ (pentagonal)", "formula": "PdSe2", "defect": "an adatom of S", "symbol": "S_ad", "series": ["Adatoms on monolayer PdSe₂, with what is put in changing", "Monolayers with S as an adatom, with the host changing"], "method": "Plane-wave PAW DFT in our DFT code, on a free-standing monolayer that repeats only in its plane, with no symmetry and no vibrations. r²SCAN+rVV10 made 124 rough relaxations in a cell of 48 sites at one k-point, from different sites, remade bonds, random moves and net spins, and from the lowest neutral shapes among 120 relaxations in a learned potential. The search had no starts from the learned potential PET-MAD. In 3,051 other cases its starts gave a neutral form over 0.1 eV (4% of a typical gap) below the other first starts' in 1.0%, and such a form of another defect in 2.4%. That test covered only neutral states. r²SCAN+rVV10 relaxed the lowest few at each charge in the main cell of 72 sites at Γ, and HSE06, which has no dispersion here, relaxed the lowest few of those, and each charge's shape at the next. r²SCAN+rVV10 also tried HSE06's lowest. rev-vdW-DF2 relaxed only r²SCAN+rVV10's lowest, or failing that HSE06's. Each of these three functionals has its own lattice, which is held. Forces were brought under 0.025 eV/Å. The charges from −2 to +2 were tried. The screened hybrid is a single point on HSE06's structure. It is r²SCAN with a share of exact exchange that follows the sheet's calculated screening, from 7% at short range to 100% at long range. Spin–orbit coupling is only in the values that name it, which are single points with any moment along the normal. Each listed charge's lowest state in the main cell was tested by our DFT code's search for lower electronic states. A charged cell is corrected to a lone defect by our own form of the dielectric-slab correction (after Komsa and others, Phys. Rev. X 4, 031044), with r²SCAN+rVV10's static polarisabilities and the far atoms' potentials.", "lab_check_and_known_error": "This kind missed its lab check for levels, sites and ionisation energies, and passed it for the type of doping. The levels were measured by tunnelling in Mo and W dichalcogenides on substrates, while these sheets are free, and are themselves uncertain by 0.1 to 0.35 eV. With spin–orbit shifts added, HSE06's one-electron levels missed 21 measured depths by 0.30 eV on average (14% of the gap, against a mark of 10%), mostly by being shallower, and ordered 87% of clearly different pairs rightly. Its charge transition levels missed 12 by 0.29 eV (15%), the screened hybrid's by 0.27 (14%), and both ordered only 55% rightly. HSE06 had the measured type of doping in 24 of 26 cases, and the site, shape or spin in 10 of 14, some of them measured on thicker crystals, and two hosts' ionisation energies missed by 3% on average. Before doubtful measurements were set aside those were 25 of 29, 10 of 15 and, for three hosts, 6%. No formation energy was checked against a measurement. In r²SCAN+rVV10, and mostly in Mo and W dichalcogenides, a cell about twice as large moved formation energies and levels by 0.02 eV on average (under 1% of the mean energy or gap), though a shallow carrier's can move by 0.2. In that functional VASP repeated 49 formation energies to 0.02 eV on average (0.7% of their mean size), and 99 levels to under 0.01 eV (0.3% of the gap). In 59 cases from across this kind, a search with three times the starts found an HSE06 state that was over 0.1 eV lower (4% of a typical gap) at 10 of 195 charges, by up to 0.85 eV, though at none in a Mo or W dichalcogenide.", "definitions": "A defect counts as named while its guests stay near their sites and no other atom leaves its own by most of a bond. Other defects of the same atoms, such as swaps, weren't searched in full. Charge transition levels are thermodynamic, between the lowest shapes and spins found at each charge, and include the weakly screened energy of charging a sheet in vacuum. Of the band gaps, only the screened hybrid's and G₀W₀'s have that energy too, so a level just beyond another method's edge (a negative depth) can be inside a free sheet's gap. The screened hybrid's depths can be a few tenths of an eV too large, as its gap is mostly wider than G₀W₀'s and lacks spin–orbit coupling. A substrate or a dielectric would narrow the gap, and make donors and acceptors shallower. A carrier spreads over the cell if its mean weight on the outer half of the atoms is over 60% of that on all. A charge that is only such a carrier isn't counted, and a method that doesn't hold a charge has no value for its levels. A defect that is positive at mid-gap acts as a donor, and one that is negative as an acceptor, while a neutral one may still be a deep trap. There two charges are given where a level lies within 0.1 eV, and a neutral defect's spread carrier counts as given up. The screening length is 2π times the in-plane polarisability. One-electron levels are Kohn–Sham eigenvalues above that method's valence band, aligned by the far atoms with no charge correction. They're among the ten bands on either side of the last filled one, less those that spread over the cell. Without spin or spin–orbit coupling each holds two electrons. HSE06's solid reservoirs have r²SCAN+rVV10's cells, which are scaled to its own minimum unless they hold layers, chains or molecules. In a limit that is rich in one of the host's elements, the monolayer sets the other's, and no further compound is considered. A method in which the monolayer is unstable against its elements has no such limits. Heights count from the bent sheet, and nearest atoms are in Å from the defect's middle, with z along the normal. Moments are Hirshfeld's. A small v is a vacancy.", "notes": ["HSE06 suits metals poorly, so its formation energies that rest on metallic Pd are less sure, though the levels don't rest on that. In HSE06, r²SCAN+rVV10 and rev-vdW-DF2 that metal has a cohesion of about 3.0, 4.4 and 4.0 eV an atom.", "S_ad(+1) is counted, in r²SCAN+rVV10 and the runs that start from it, with another shape. There: One S lies 1.27 Å beyond the sheet's outer plane of atoms, with 1 Se at 2.18 Å and 1 Pd at 2.60 Å. The sheet bends by 0.3 Å across the cell.", "S_ad(+1) bends or strains the whole cell, so its energy depends on the cell's size.", "At the charge +2, HSE06 didn't hold a further hole at the defect.", "In HSE06 the level to the charge -2 lies well inside the conduction band, and isn't listed."], "host_values": {"lattice_constants_Å": {"HSE06": [5.681, 5.846], "r²SCAN+rVV10": [5.642, 5.846], "rev-vdW-DF2": [5.678, 5.882]}, "bonds_in_HSE06_Å": {"Se–Se": [2.37], "Pd–Se": [2.43, 2.44]}, "band_gap_eV": {"HSE06": 2.21, "screened hybrid": 2.8, "r²SCAN+rVV10": 1.61, "rev-vdW-DF2": 1.39, "r²SCAN+rVV10 with spin–orbit coupling": 1.6, "G₀W₀ from r²SCAN, on HSE06's structure": 2.54}, "valence_band_from_the_vacuum_eV": {"HSE06": -5.97, "screened hybrid": -6.3, "r²SCAN+rVV10": -5.61, "rev-vdW-DF2": -5.6, "r²SCAN+rVV10 with spin–orbit coupling": -5.61}, "static_screening_length_in_r²SCAN+rVV10_Å": 28.5, "formation_energy_eV_per_formula_unit": {"HSE06": -1.3, "r²SCAN+rVV10": -0.51, "rev-vdW-DF2": -0.38}}, "formation_energy_when_neutral_eV": {"from α-S": {"HSE06": 0.71, "r²SCAN+rVV10": 0.62, "rev-vdW-DF2": 0.56}}, "energy_released_as_the_free_neutral_atom_joins_the_sheet_eV": {"HSE06": 2.12, "r²SCAN+rVV10": 2.45, "rev-vdW-DF2": 2.59}, "charge_with_the_Fermi_level_at_mid_gap": {"HSE06": "0", "screened hybrid": "0", "r²SCAN+rVV10": "0", "rev-vdW-DF2": "0"}, "charges_stable_within_the_gap": {"HSE06": [0], "screened hybrid": [0, -1]}, "charge_transition_levels": [{"transition": "(+1/0)", "caution": "Some of these results are doubtful; see the notes after them.", "from_the_vacuum_eV": {"HSE06": -6.53, "screened hybrid": -6.49, "r²SCAN+rVV10": -6.45, "rev-vdW-DF2": -6.5, "r²SCAN+rVV10 with spin–orbit coupling": -6.44}, "above_the_valence_band_eV": {"HSE06": -0.55, "screened hybrid": -0.19, "r²SCAN+rVV10": -0.83, "rev-vdW-DF2": -0.9, "r²SCAN+rVV10 with spin–orbit coupling": -0.83}, "below_the_conduction_band_eV": {"HSE06": 2.76, "screened hybrid": 2.99, "r²SCAN+rVV10": 2.44, "rev-vdW-DF2": 2.29, "r²SCAN+rVV10 with spin–orbit coupling": 2.44}, "notes_on_the_results": {"caution": ["At the charge +1, r²SCAN+rVV10 has another shape or spin than HSE06, and rev-vdW-DF2 starts from that. At the charge +1 the carrier is lower when spread over the cell in HSE06 and r²SCAN+rVV10, where a higher state that holds it is counted."]}}, {"transition": "(0/-1)", "from_the_vacuum_eV": {"HSE06": -3.63, "screened hybrid": -3.77, "r²SCAN+rVV10": -3.78, "rev-vdW-DF2": -3.91, "r²SCAN+rVV10 with spin–orbit coupling": -3.79}, "above_the_valence_band_eV": {"HSE06": 2.34, "screened hybrid": 2.53, "r²SCAN+rVV10": 1.83, "rev-vdW-DF2": 1.69, "r²SCAN+rVV10 with spin–orbit coupling": 1.82}, "below_the_conduction_band_eV": {"HSE06": -0.13, "screened hybrid": 0.27, "r²SCAN+rVV10": -0.22, "rev-vdW-DF2": -0.3, "r²SCAN+rVV10 with spin–orbit coupling": -0.22}}], "agreement_of_the_methods": "HSE06, r²SCAN+rVV10 and rev-vdW-DF2 agree on the sign of the formation energy from the elements, and span 0.15 eV, or 21% of the largest. HSE06, screened hybrid, r²SCAN+rVV10 and rev-vdW-DF2 agree on its charge at mid-gap. From the vacuum, the 4 functionals' (+1/0) levels span 0.08 eV, or 4% of HSE06's gap. From the vacuum, the 4 functionals' (0/-1) levels span 0.28 eV, or 13% of HSE06's gap.", "states": [{"charge": 1, "method": "HSE06", "net_spin_μB": 1, "structure": "One Se lies 0.75 Å outwards and 0.79 Å sideways from a site of Se, with 1 S at 2.13 Å, 1 Se at 2.40 Å and 1 Pd at 2.45 Å. From it, that site's other neighbours are 1 Pd at 3.58 Å. One S lies 1.40 Å outwards and 1.27 Å sideways from a site of Se, with 1 Se at 2.13 Å and 1 Pd at 2.26 Å. The sheet bends by 0.6 Å across the cell.", "largest_moments_μB": ["S 0.11", "Se 0.10", "Se 0.09", "Se 0.07", "Se 0.06"], "Bader_charges_e": ["Se +0.23", "S -0.29"], "one_electron_levels_in_the_gap_eV": {"HSE06": ["2.02: up, empty, 53% on Se, 42% on Pd, 6% on S", "2.09: up, empty, 56% on Se, 42% on Pd", "0.19: down, empty, 66% on Se, 25% on Pd, 9% on S", "2.04: down, empty, 54% on Se, 41% on Pd, 5% on S", "2.11: down, empty, 56% on Se, 43% on Pd"], "r²SCAN+rVV10 with spin–orbit coupling": ["0.35: empty", "1.05: empty", "1.12: empty", "1.24: empty", "1.31: empty", "1.38: empty", "1.43: empty"]}, "charge_correction_eV": 0.63, "nearest_atoms": ["Se -0.36 0.95 2.01", "S 0.36 -0.95 2.69", "Se 0.86 1.49 0.02", "Pd 0.47 -2.37 0.93", "Pd -2.48 1.00 0.78", "Se -1.98 3.36 1.11", "Se -2.93 -1.32 0.08", "Se 2.49 -1.38 -0.10", "Se -1.88 -2.96 1.42", "Pd 0.32 3.85 0.34", "Pd 3.17 0.85 0.55"], "next_states_found": [{"higher_by_eV": {"HSE06": 0.14}, "net_spin_μB": 1, "structure": "One S lies 1.26 Å beyond the sheet's outer plane of atoms, with 1 Se at 2.18 Å and 1 Pd at 2.60 Å. The sheet bends by 0.3 Å across the cell."}]}, {"charge": 0, "method": "HSE06", "net_spin_μB": 0, "structure": "One Se lies 0.61 Å outwards and 0.80 Å sideways from a site of Se, with 1 S at 2.15 Å, 1 Se at 2.40 Å and 1 Pd at 2.42 Å. From it, that site's other neighbours are 1 Pd at 3.54 Å. One S lies 1.39 Å outwards and 1.19 Å sideways from a site of Se, with 1 Se at 2.15 Å and 1 Pd at 2.30 Å. The sheet bends by 0.5 Å across the cell.", "Bader_charges_e": ["Se +0.24", "S -0.37"], "one_electron_levels_in_the_gap_eV": {"HSE06": [], "r²SCAN+rVV10 with spin–orbit coupling": ["1.53 (×2): empty"]}, "nearest_atoms": ["Se 0.95 -0.30 1.68", "S -0.95 0.30 2.50", "Se 1.33 1.22 -0.14", "Pd -2.28 0.73 0.69", "Pd 0.89 -2.36 0.40", "Se -1.58 2.99 1.22", "Pd 3.68 0.60 0.17", "Se -2.58 -1.54 -0.18", "Se 3.01 -1.62 -0.57", "Se -1.35 -3.02 1.21", "Pd 0.73 3.50 0.47"], "next_states_found": [{"higher_by_eV": {"HSE06": 0.14}, "net_spin_μB": 0, "structure": "One Se lies 0.85 Å outwards and 0.77 Å sideways from a site of Se, with 1 S at 2.19 Å and 2 Pd at 2.47 and 2.49 Å. From it, that site's other neighbours are 1 Se at 3.23 Å. One S lies 1.14 Å beyond the sheet's outer plane of atoms, bridging two atoms, with 2 Se at 2.19 and 2.21 Å. The sheet bends by 0.6 Å across the cell."}, {"higher_by_eV": {"HSE06": 0.25}, "net_spin_μB": 0, "structure": "One Se lies 0.75 Å outwards and 0.78 Å sideways from a site of Se, with 1 S at 2.13 Å, 1 Se at 2.41 Å and 1 Pd at 2.44 Å. From it, that site's other neighbours are 1 Pd at 3.57 Å. One S lies 1.40 Å outwards and 1.26 Å sideways from a site of Se, with 1 Se at 2.13 Å and 1 Pd at 2.29 Å. The sheet bends by 0.7 Å across the cell."}]}, {"charge": -1, "method": "HSE06", "net_spin_μB": 1, "structure": "One Se lies 0.84 Å outwards and 0.81 Å sideways from a site of Se, with 1 S at 2.15 Å and 1 Pd at 2.40 Å. From it, that site's other neighbours are 1 Se at 2.90 Å and 1 Pd at 3.58 Å. One S lies 1.46 Å outwards and 1.25 Å sideways from a site of Se, with 1 Se at 2.15 Å and 1 Pd at 2.30 Å. The sheet bends by 0.5 Å across the cell.", "largest_moments_μB": ["Se 0.44", "Se 0.34"], "Bader_charges_e": ["Se +0.10", "S -0.40"], "one_electron_levels_in_the_gap_eV": {"HSE06": ["0.08: up, filled, 70% on Se, 28% on Pd", "0.19: up, filled, 51% on Se, 27% on S, 21% on Pd", "1.23: up, filled, 75% on Se, 16% on Pd, 9% on S", "0.03 (×2): down, filled, 68% on Se, 28% on Pd", "0.09: down, filled, 70% on Se, 29% on Pd", "0.33: down, filled, 46% on Se, 34% on S, 20% on Pd"], "r²SCAN+rVV10 with spin–orbit coupling": ["0.07 (×2): filled", "0.15: filled", "0.24: filled", "1.09: filled"]}, "charge_correction_eV": 0.72, "nearest_atoms": ["Se 0.89 -0.33 1.91", "S -1.05 0.31 2.56", "Se 1.35 1.38 -0.40", "Pd -2.27 0.80 0.67", "Pd 0.84 -2.31 0.56", "Se -1.50 3.03 1.17", "Se -2.58 -1.49 -0.13", "Se 2.89 -1.51 -0.48", "Pd 3.62 0.71 0.17", "Se -1.40 -2.97 1.33", "Pd 0.75 3.62 0.31"]}], "lowest_neutral_shapes_of_the_search": [{"method": "r²SCAN+rVV10, roughly, in the small cell", "above_the_lowest_eV": 0.0, "net_spin_μB": 0, "structure": "One Se lies 0.61 Å outwards and 0.78 Å sideways from a site of Se, with 1 S at 2.16 Å, 1 Pd at 2.43 Å and 1 Se at 2.44 Å. From it, that site's other neighbours are 1 Pd at 3.52 Å. One S lies 1.39 Å outwards and 1.22 Å sideways from a site of Se, with 1 Se at 2.16 Å and 1 Pd at 2.30 Å. The sheet bends by 0.4 Å across the cell."}, {"method": "r²SCAN+rVV10, roughly, in the small cell", "above_the_lowest_eV": 0.25, "net_spin_μB": 0, "structure": "One Se lies 0.77 Å outwards and 0.76 Å sideways from a site of Se, with 1 S at 2.13 Å, 1 Se at 2.44 Å and 1 Pd at 2.45 Å. From it, that site's other neighbours are 1 Pd at 3.57 Å. One S lies 1.38 Å outwards and 1.30 Å sideways from a site of Se, with 1 Se at 2.13 Å and 1 Pd at 2.29 Å. The sheet bends by 0.5 Å across the cell."}, {"method": "r²SCAN+rVV10, roughly, in the small cell", "above_the_lowest_eV": 0.28, "net_spin_μB": 0, "structure": "One Se lies 0.86 Å outwards and 0.75 Å sideways from a site of Se, with 1 S at 2.20 Å and 2 Pd at 2.48 and 2.50 Å. From it, that site's other neighbours are 1 Se at 3.25 Å. One S lies 1.09 Å beyond the sheet's outer plane of atoms, bridging two atoms, with 2 Se at 2.20 and 2.23 Å. The sheet bends by 0.5 Å across the cell."}, {"method": "r²SCAN+rVV10, roughly, in the small cell", "above_the_lowest_eV": 0.33, "net_spin_μB": 0, "structure": "One S lies 1.88 Å beyond the sheet's outer plane of atoms, leaning from its nearest atom, with 1 Se at 2.08 Å."}], "run_times": ["r²SCAN+rVV10 single point in our DFT code (48 atoms): 26 s on 4 vCPUs (AMD EPYC).", "r²SCAN+rVV10 rough relaxations of the search, up to eight in turn, in our DFT code, 24 runs (49 atoms): 99 to 2,026 s each on 4 vCPUs (AMD EPYC 9755).", "relaxations with a learned potential, and not DFT (49 atoms): 9 s on one shared H100.", "r²SCAN+rVV10 single point in our DFT code, 6 runs (72 to 73 atoms): 30 to 165 s each on 16 vCPUs (AMD EPYC, AMD EPYC 9755).", "r²SCAN+rVV10 relaxation in our DFT code, 15 runs (73 atoms): 116 to 303 s each on 16 vCPUs (AMD EPYC 9755, Intel Xeon 6975P-C).", "HSE06 single point in our DFT code (72 atoms): 16 s on one H200.", "HSE06 relaxation in our DFT code, 15 runs (73 atoms): 12 to 28 s each on one H100.", "HSE06 search for a lower electronic state in our DFT code, 4 runs (73 atoms): 25 to 43 s each on one H100.", "r²SCAN+rVV10 search for a lower electronic state in our DFT code, 5 runs (73 atoms): 290 to 663 s each on 16 vCPUs (AMD EPYC 9755).", "screened hybrid single point in our DFT code (72 atoms): 26 s on one H200.", "screened hybrid single point with a search for a lower electronic state in our DFT code, 4 runs (73 atoms): 41 to 88 s each on one H100.", "rev-vdW-DF2 single point in our DFT code (72 atoms): 23 s on 16 vCPUs (AMD EPYC).", "rev-vdW-DF2 relaxation with a search for a lower electronic state in our DFT code, 4 runs (73 atoms): 104 to 294 s each on 16 vCPUs (AMD EPYC 9755, Intel Xeon Platinum 8375C).", "r²SCAN+rVV10 spin–orbit single point in our DFT code (72 atoms): 11 s on one H200.", "r²SCAN+rVV10 spin–orbit single point with a search for a lower electronic state in our DFT code, 4 runs (73 atoms): 19 to 27 s each on one H100."]}